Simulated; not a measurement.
{"formula": "La5Ni", "space_group": "Cm", "property": "electric field gradients and quadrupole couplings", "method": {"name": "r²SCAN", "program": "our DFT code", "known_error": "These runs use our DFT code's usual PAW data, as the ground state did."}, "notes": ["The gradients are for atoms at rest. Vzz is the tensor's principal value of largest size. A coupling is the size of eQVzz/h, for the isotope's tabulated quadrupole moment Q (Stone, IAEA, INDC(NDS)-0833, 2021). A site's number counts its element's sites in the structure's order.", "The gradients are those of the magnetic state, whose order, uneven filling of the orbitals or slight distortion can give a site a gradient or an asymmetry that the structure's symmetry forbids. Where it makes a site's atoms differ, the largest is given. An NQR line leaves out the hyperfine field of that order, which would split it.", "The remaining notes are on the crystal's structure and ground state.", "r²SCAN can give a metal moments that are too large, or that the real one lacks, and can choose the wrong order."], "caution": "Some of these results are doubtful; see the notes after them.", "structure": {"cell": {"a": 12.6, "b": 3.727, "c": 8.961, "beta": 107.02}, "sites": [["La", "2a", 0, 0, 0], ["La", "2a", 0.0638, 0, 0.4239], ["La", "2a", 0.2952, 0, 0.1881], ["La", "2a", 0.3642, 0, 0.619], ["La", "2a", 0.6802, 0, 0.7975], ["Ni", "2a", 0.7329, 0, 0.3947]], "relaxed_in": "r²SCAN", "starting_structure": "a calculated one from the Alexandria database"}, "values": {"sites": {"La1": {"Vzz_1e21_V_per_m2": 1.45, "asymmetry": 0.27, "Vzz_axis": "towards a neighbouring La", "isotope": "139La", "quadrupole_coupling_size_MHz": 7.24, "highest_NQR_line_MHz": 1.54}, "La2": {"Vzz_1e21_V_per_m2": 4.99, "asymmetry": 0.96, "Vzz_axis": "at 87° to its shortest bond (to Ni)", "isotope": "139La", "quadrupole_coupling_size_MHz": 24.9, "highest_NQR_line_MHz": 4.81}, "La3": {"Vzz_1e21_V_per_m2": -5.76, "asymmetry": 0.57, "Vzz_axis": "at 40° to its shortest bond (to Ni)", "isotope": "139La", "quadrupole_coupling_size_MHz": 28.7, "highest_NQR_line_MHz": 5.95}, "La4": {"Vzz_1e21_V_per_m2": 4.53, "asymmetry": 0.58, "Vzz_axis": "at 86° to its shortest bond (to Ni)", "isotope": "139La", "quadrupole_coupling_size_MHz": 22.6, "highest_NQR_line_MHz": 4.67}, "La5": {"Vzz_1e21_V_per_m2": 2.54, "asymmetry": 0.73, "Vzz_axis": "along b (towards a neighbouring La)", "isotope": "139La", "quadrupole_coupling_size_MHz": 12.6, "highest_NQR_line_MHz": 2.55}, "Ni": {"Vzz_1e21_V_per_m2": 4.65, "asymmetry": 0.26, "isotope": "61Ni", "quadrupole_coupling_size_MHz": 18.2, "highest_NQR_line_MHz": 9.22}}}, "ground_state": {"method": "r²SCAN", "program": "our DFT code", "energy_above_hull_meV_per_atom": null, "magnetic_order": "ferrimagnetic"}, "notes_on_the_results": {"notes": ["The gradient at Ni is less sure than the known error says. In our repeats of gradients over 0.3 × 10²¹ V/m² that passed our other checks, our DFT code's and VASP's sizes differed by over a quarter at 17 of 48 sites of Ni, against 4% of the sites of most other elements.", "At Ni, a coarser mesh of k-points may change the gradient by up to a quarter, or by 0.04 × 10²¹ V/m² where it is small.", "Where the asymmetry is near 1, Vzz's sign and axis say little.", "The remaining notes are on the crystal's structure and ground state.", "We don't give the energy above the hull, which is in doubt."]}, "run_times": {"this_property": ["Our DFT code, r²SCAN single point with electric field gradients (6 atoms, 2,304 k-points, spin-polarised): 13 min on 16 vCPUs (Intel Xeon).", "Our DFT code, r²SCAN single point with electric field gradients on a coarser k-mesh as a check (6 atoms, 972 k-points, spin-polarised): 7.7 min on 16 vCPUs (Intel Xeon).", "Together these used 5.6 vCPU-hours."]}}